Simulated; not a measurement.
{"material": "amorphous SiO₂/largely crystalline HfO₂ with an oxide layer of 75% Y and 25% Sr", "family": "dipole layers between amorphous silica and largely crystalline hafnia", "design": {"dopant": "Sr", "codopant": "Y", "share": 75}, "added_cations_1e14_per_cm2": {"Sr": 1.81, "Y": 5.44}, "method": "Learned potentials made this structure. NEP89 quenched the two films, and PET-MAD relaxed them, and then, with every mass set to 25 u, melted the middle of the stack at 5000 K, held it at 3200 K for 4.5 ps, cooled it to 1400 K in 9 ps and then to 100 K, and relaxed it. r²SCAN at 500 eV (PAW, Γ point, dipole correction) then relaxed it for up to 12 steps, towards 0.12 eV/Å. Atoms tagged 0 stayed where the potentials put them, and those tagged 2 moved as one body. The undoped stacks' and crystalline oxides' values were calculated beforehand in the DFT code, with the same PAW files. A threshold shift is the vacuum step of a blank, which is the same stack with a layer of HfO₂, less this stack's.", "check_against_measurements": "This method missed its check: for six elements, differences between mean shifts were 0.32 V off, where 0.25 was allowed and predicting no change gives 0.44. That supports a large change's direction, and not its size. The other quantities are unchecked. Measured with Sr alone, in other stacks: the most negative of five caps of unknown dose (Kirsch et al., Applied Physics Letters, 2008), whose shifts were 0.25 to 0.6 V in size (Sivasubramani et al., VLSI Symposium 2007). Measured with Y alone, in other stacks: −0.14 V for 0.1 nm of its oxide, and −0.22 V for 0.7 nm (Zheng et al., IEEE Transactions on Electron Devices, 2022).", "limits": "There is no silicon channel, gate metal or fixed charge, and the layer was put at the interface by hand. The potentials have no explicit long-range electrostatics. PET-MAD's energies favour large dipoles more than r²SCAN's do, so it probably exaggerates differences between layers. The slab's free faces can set its gap. The melt's height is fixed by an assumed volume for each oxide, which the added thickness mostly repeats.", "note": "This is one small glass. Its step scatters from glass to glass by 0.6 to 1.2 V, depending on the layer, so only the mean of many is a prediction. A state's shares are as the DFT code divides it among the atoms, and another division would give other shares.", "zero_of_the_shifts": "The blank only adds HfO₂ to HfO₂, which should shift nothing, yet its vacuum step lies 0.26 ± 0.05 V from that of the stack with no layer, for an unknown cause. So the zero of these shifts is unsure by about that much, and those from the blank were mostly more negative than the measured ones.", "threshold_shift_of_all_cells_V": {"mean": -0.587, "standard_error": 0.08, "cells": 128, "mean_from_the_stack_with_no_layer": -0.322}, "r2SCAN": {"vacuum_step_hafnia_less_silica_eV": -1.021, "slab_gap_eV": 3.972, "highest_filled_state_shares": {"O": 0.93, "Si": 0.01, "Hf": 0.0, "Y": 0.05, "Sr": 0.0}, "lowest_empty_state_shares": {"O": 0.4, "Si": 0.0, "Hf": 0.6, "Y": 0.0, "Sr": 0.0}, "threshold_shift_V": -0.538, "largest_force_left_eV_per_angstrom": 0.086, "dopants": {"Sr": {"effective_coordination_number": 6.07, "oxygen_bond_angstrom": 2.573, "share_of_its_oxygens_on_Si": 0.77, "share_of_its_oxygens_on_Hf": 0.23}, "Y": {"effective_coordination_number": 4.87, "oxygen_bond_angstrom": 2.226, "share_of_its_oxygens_on_Si": 0.44, "share_of_its_oxygens_on_Hf": 0.59}}, "Si_O_Si_bridges": 42, "oxygens_on_one_Si": 12, "O_O_bonds": 0}, "structure_from_the_learned_potentials": {"cell_angstrom": [10.5, 10.5, 29.0], "elements": "O O Si O O O O Si Si O O Si O O O Si O O Si Si Si O O Si O O O Si O O Si Si O O O O O Si Si O O O Si Si O O Si O O Si O O O O O O O O O Si O Si Si O O O O Si Si O O Si O Hf O Hf O Hf Hf O O Hf Hf O O O O Hf O O O O O O O Hf O Hf O Hf O Hf O O Hf O O Hf O O O Hf O Hf O O O O O Hf O O O Hf O O O O Hf Hf O Hf Hf Hf O O O Hf O O O O O Hf O O Y O O Y O O O O O Sr Y Y Y O Y O Sr", "tags": "0111010001010011100100100000110011000100101011101110101000011010111101111122111211212222112221121111121221112222222211111211121212211212222112221111111111111111111", "positions_angstrom": [[2.293, 9.936, 7.062], [7.827, 0.502, 9.744], [6.018, 6.733, 15.095], [2.526, 5.716, 10.329], [10.026, 10.475, 7.267], [7.097, 8.767, 11.771], [7.614, 9.796, 5.958], [3.198, 8.731, 6.468], [0.568, 2.601, 8.535], [5.757, 3.477, 12.339], [9.346, 1.275, 5.17], [5.782, 7.864, 12.086], [1.461, 1.271, 8.543], [9.196, 4.045, 5.302], [3.731, 5.179, 12.72], [6.699, 6.253, 9.662], [6.679, 8.045, 15.849], [6.15, 9.936, 8.114], [1.002, 10.329, 7.962], [7.124, 3.858, 11.559], [3.392, 6.002, 7.344], [3.493, 7.612, 7.62], [9.843, 2.969, 16.474], [0.441, 7.893, 5.667], [5.853, 1.203, 6.152], [0.282, 7.858, 7.309], [1.754, 5.787, 7.41], [6.083, 5.442, 6.609], [8.04, 7.121, 9.989], [5.124, 0.25, 10.48], [0.398, 6.431, 8.119], [9.341, 2.633, 6.091], [6.85, 4.734, 10.216], [3.79, 3.441, 10.642], [2.081, 8.043, 5.396], [0.166, 2.857, 6.993], [4.703, 9.292, 5.986], [2.955, 4.322, 9.613], [6.062, 10.117, 6.498], [10.09, 9.16, 5.086], [1.6, 7.279, 12.033], [6.029, 2.026, 8.613], [1.099, 6.119, 11.077], [9.2, 10.286, 5.862], [1.007, 9.488, 9.356], [1.533, 3.707, 9.172], [0.472, 9.997, 10.881], [9.614, 5.577, 7.524], [10.167, 0.899, 11.021], [4.118, 3.706, 12.259], [9.644, 2.582, 9.294], [6.267, 6.156, 8.052], [6.079, 7.029, 13.452], [4.55, 5.86, 6.143], [4.338, 8.541, 12.338], [10.116, 6.56, 5.156], [7.469, 5.895, 5.836], [5.995, 3.833, 6.613], [8.076, 2.392, 7.071], [6.223, 0.549, 9.353], [5.548, 6.992, 10.638], [9.087, 5.544, 5.947], [8.875, 1.596, 10.331], [3.85, 4.76, 8.314], [1.865, 10.079, 11.68], [0.268, 4.94, 11.815], [7.162, 5.619, 15.328], [8.508, 7.994, 11.335], [6.465, 2.39, 7.095], [7.934, 2.504, 11.261], [0.319, 6.593, 9.7], [9.69, 4.556, 12.988], [6.502, 4.677, 20.092], [8.328, 6.032, 19.684], [4.721, 0.524, 21.904], [8.213, 1.786, 23.483], [9.813, 3.051, 13.552], [1.182, 0.321, 19.816], [3.194, 8.808, 18.147], [6.459, 2.937, 23.912], [9.947, 9.819, 20.341], [3.085, 3.311, 18.558], [9.959, 4.372, 22.381], [9.91, 4.538, 20.196], [4.72, 5.774, 21.899], [9.966, 0.496, 23.857], [1.209, 0.53, 21.9], [4.715, 7.034, 23.48], [6.472, 2.827, 16.384], [8.417, 7.12, 17.785], [9.968, 8.187, 23.91], [8.216, 8.502, 22.097], [4.718, 8.501, 22.092], [6.431, 10.248, 20.132], [2.932, 4.619, 20.27], [4.714, 1.786, 23.483], [4.323, 4.884, 17.92], [6.869, 8.335, 17.922], [5.009, 2.403, 18.931], [10.224, 8.154, 17.77], [2.693, 1.696, 19.706], [1.21, 1.787, 23.482], [0.933, 6.542, 17.67], [1.21, 3.254, 22.091], [1.212, 7.037, 23.477], [4.925, 7.748, 18.084], [10.251, 1.581, 19.266], [2.867, 6.147, 16.774], [6.469, 0.496, 23.855], [4.713, 3.248, 22.088], [2.962, 5.744, 23.842], [9.966, 9.624, 22.384], [8.208, 5.78, 21.9], [2.961, 4.367, 22.378], [8.21, 3.253, 22.093], [1.204, 5.777, 21.897], [4.507, 6.399, 15.433], [1.222, 9.569, 18.252], [10.067, 7.096, 19.793], [6.511, 3.578, 18.269], [3.089, 9.746, 20.206], [2.963, 8.184, 23.908], [1.232, 4.129, 18.342], [4.605, 0.655, 19.802], [9.791, 5.342, 14.418], [6.464, 5.745, 23.856], [8.298, 9.762, 18.124], [6.463, 8.186, 23.914], [9.801, 3.315, 18.384], [6.468, 9.62, 22.386], [8.221, 0.529, 21.902], [1.167, 5.814, 19.672], [8.355, 0.454, 19.702], [6.462, 4.371, 22.383], [2.76, 7.107, 19.282], [9.96, 2.938, 23.91], [2.963, 0.495, 23.851], [8.214, 7.034, 23.484], [2.962, 2.936, 23.908], [8.251, 4.651, 18.072], [6.806, 7.345, 19.746], [1.215, 8.504, 22.086], [9.959, 5.746, 23.852], [2.966, 9.62, 22.383], [2.759, 8.081, 16.385], [8.084, 4.671, 12.581], [8.797, 7.233, 14.719], [8.982, 7.172, 12.599], [4.482, 0.322, 14.405], [4.742, 1.355, 16.147], [9.737, 8.968, 11.023], [10.069, 8.405, 15.895], [3.349, 2.54, 13.052], [7.843, 2.242, 18.928], [4.475, 10.405, 17.908], [3.206, 8.378, 10.202], [3.864, 0.443, 12.425], [4.779, 6.222, 19.738], [3.027, 6.862, 13.696], [2.088, 5.492, 15.17], [8.261, 3.701, 15.23], [3.021, 2.527, 16.715], [1.402, 3.193, 14.921]]}, "structure_after_r2SCAN": {"cell_angstrom": [10.5, 10.5, 29.0], "elements": "O O Si O O O O Si Si O O Si O O O Si O O Si Si Si O O Si O O O Si O O Si Si O O O O O Si Si O O O Si Si O O Si O O Si O O O O O O O O O Si O Si Si O O O O Si Si O O Si O Hf O Hf O Hf Hf O O Hf Hf O O O O Hf O O O O O O O Hf O Hf O Hf O Hf O O Hf O O Hf O O O Hf O Hf O O O O O Hf O O O Hf O O O O Hf Hf O Hf Hf Hf O O O Hf O O O O O Hf O O Y O O Y O O O O O Sr Y Y Y O Y O Sr", "tags": "0111010001010011100100100000110011000100101011101110101000011010111101111122111211212222112221121111121221112222222211111211121212211212222112221111111111111111111", "positions_angstrom": [[2.293, 9.936, 7.062], [7.893, 0.446, 9.644], [6.239, 6.389, 14.896], [2.582, 5.727, 10.283], [10.026, 10.475, 7.267], [7.144, 8.665, 11.775], [7.614, 9.796, 5.958], [3.198, 8.731, 6.468], [0.568, 2.601, 8.535], [5.83, 3.525, 12.282], [9.346, 1.275, 5.17], [5.833, 7.74, 12.029], [1.461, 1.271, 8.543], [9.196, 4.045, 5.302], [3.719, 5.101, 12.637], [6.757, 6.215, 9.627], [6.913, 7.716, 15.643], [6.15, 9.936, 8.114], [1.002, 10.329, 7.962], [7.201, 3.805, 11.483], [3.392, 6.002, 7.344], [3.493, 7.612, 7.62], [10.19, 2.609, 16.237], [0.441, 7.893, 5.667], [5.853, 1.203, 6.152], [0.282, 7.858, 7.309], [1.754, 5.787, 7.41], [6.083, 5.442, 6.609], [8.092, 7.092, 9.946], [5.207, 0.22, 10.473], [0.398, 6.431, 8.119], [9.341, 2.633, 6.091], [6.95, 4.688, 10.141], [3.812, 3.394, 10.596], [2.081, 8.043, 5.396], [0.166, 2.857, 6.993], [4.703, 9.292, 5.986], [2.971, 4.305, 9.602], [6.062, 10.117, 6.498], [10.09, 9.16, 5.086], [1.633, 7.187, 12.084], [6.029, 2.026, 8.613], [1.159, 6.075, 11.06], [9.2, 10.286, 5.862], [1.015, 9.466, 9.338], [1.544, 3.706, 9.158], [0.504, 9.948, 10.873], [9.614, 5.577, 7.524], [10.196, 0.85, 10.986], [4.19, 3.657, 12.198], [9.655, 2.582, 9.311], [6.267, 6.156, 8.052], [6.129, 6.764, 13.285], [4.55, 5.86, 6.143], [4.396, 8.422, 12.302], [10.116, 6.56, 5.156], [7.469, 5.895, 5.836], [5.995, 3.833, 6.613], [8.076, 2.392, 7.071], [6.275, 0.545, 9.33], [5.587, 6.929, 10.569], [9.087, 5.544, 5.947], [8.901, 1.535, 10.298], [3.85, 4.76, 8.314], [1.912, 10.015, 11.649], [0.413, 4.781, 11.667], [7.403, 5.303, 15.102], [8.56, 7.92, 11.321], [6.465, 2.39, 7.095], [7.869, 2.369, 11.202], [0.362, 6.596, 9.703], [9.869, 4.333, 12.83], [6.884, 4.324, 19.844], [8.676, 5.684, 19.395], [5.098, 0.168, 21.619], [8.59, 1.43, 23.198], [9.987, 2.81, 13.33], [1.563, -0.04, 19.53], [3.539, 8.422, 17.811], [6.836, 2.581, 23.626], [10.331, 9.46, 20.037], [3.455, 2.939, 18.364], [10.336, 4.016, 22.095], [10.277, 4.188, 19.906], [5.097, 5.418, 21.613], [10.343, 0.14, 23.572], [1.586, 0.173, 21.614], [5.092, 6.678, 23.195], [6.818, 2.489, 16.163], [8.74, 6.813, 17.491], [10.345, 7.831, 23.625], [8.593, 8.146, 21.811], [5.094, 8.145, 21.806], [6.817, 9.852, 19.829], [3.289, 4.28, 20.005], [5.09, 1.43, 23.198], [4.777, 4.444, 17.73], [7.188, 8.029, 17.703], [5.394, 1.98, 18.653], [10.537, 7.895, 17.558], [3.089, 1.32, 19.489], [1.587, 1.431, 23.196], [1.222, 6.266, 17.457], [1.587, 2.897, 21.805], [1.589, 6.681, 23.191], [5.268, 7.375, 17.829], [10.648, 1.224, 18.966], [3.172, 5.676, 16.604], [6.846, 0.14, 23.569], [5.09, 2.892, 21.803], [3.339, 5.388, 23.557], [10.342, 9.268, 22.098], [8.585, 5.424, 21.614], [3.338, 4.011, 22.092], [8.587, 2.896, 21.807], [1.581, 5.421, 21.611], [4.773, 5.939, 15.296], [1.612, 9.252, 17.94], [10.382, 6.756, 19.568], [6.836, 3.251, 18.035], [3.454, 9.35, 19.906], [3.34, 7.828, 23.623], [1.633, 3.844, 18.048], [4.978, 0.238, 19.517], [10.038, 5.091, 14.262], [6.84, 5.388, 23.571], [8.669, 9.439, 17.85], [6.84, 7.83, 23.628], [10.158, 2.967, 18.127], [6.845, 9.263, 22.1], [8.598, 0.173, 21.616], [1.496, 5.492, 19.405], [8.74, 0.128, 19.424], [6.838, 4.015, 22.097], [3.121, 6.719, 18.952], [10.337, 2.582, 23.625], [3.34, 0.139, 23.565], [8.591, 6.678, 23.199], [3.339, 2.58, 23.623], [8.597, 4.306, 17.762], [7.157, 6.992, 19.484], [1.592, 8.148, 21.801], [10.336, 5.389, 23.567], [3.343, 9.264, 22.098], [3.077, 7.634, 16.069], [8.28, 4.53, 12.438], [9.054, 6.968, 14.652], [9.056, 7.037, 12.531], [4.685, 0.078, 14.244], [5.074, 1.078, 15.954], [9.776, 8.923, 11.052], [10.435, 8.155, 15.686], [3.514, 2.42, 12.982], [8.234, 1.926, 18.696], [4.85, 10.005, 17.615], [3.226, 8.287, 10.191], [3.968, 0.331, 12.335], [5.138, 5.868, 19.477], [3.108, 6.775, 13.727], [2.3, 5.119, 15.047], [8.56, 3.411, 15.085], [3.329, 2.199, 16.52], [1.656, 2.831, 14.69]]}, "run_times": ["melt and quench of 2 cells with the learned potential PET-MAD, 64 runs (163 atoms): 2,223 to 6,086 s each on 4 vCPUs (AMD EPYC, Intel Xeon).", "r²SCAN relaxation, 128 runs (163 atoms): 107 to 1,267 s each on 16 vCPUs (AMD EPYC, Intel Xeon).", "HSE06 single point, 4 runs (163 atoms): 440 to 743 s each on 16 vCPUs (AMD EPYC)."]}